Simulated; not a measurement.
{"formula": "MnNiAl2", "space_group": "P4/mmm", "property": "orbital make-up of the electronic states", "method": {"name": "r²SCAN, with Löwdin's projections of the states", "program": "our DFT code", "known_error": "In our tests on 61 crystals, our DFT code and VASP agreed within 0.05 eV on a centre and 1 point on a share nine times in ten, but another choice of orbitals often changes a share by 10 to 60% of itself, and typically moves a centre by 0.1 eV, or by 0.3 for an early metal's d and 0.7 for a metal's p."}, "notes": ["Our DFT code projects the states on free atoms' orbitals, made orthogonal by Löwdin's method, and our own script averages over energy, so counts and shares are approximate.", "A shell's centre is the mean energy of the middle 80% of its filled states, over all its element's atoms, and its marks are the means around their 10% and 90% points. Its count includes its share of the bonds, so a formally empty shell has one too.", "Energies are from the Fermi level, and states are counted down to −12 eV, or −17 for Al 3p. A shell may have gaps between its marks, so its centre is a mean and needn't be a level. Weight in a distant band can pull a mark far out, and the centre too.", "Densities of states are of both spins, and are converged to about 5%, except beside narrow peaks and in dips. Those at the Fermi level are averaged over about 0.1 eV, so beside a steep edge they take in its tail.", "The rest of the states lies in shells that aren't named, such as most elements' outer s, or in no orbital, as between the atoms. Most metals' empty p shells aren't projected on, so their neighbours' counts and shares take in part of that weight.", "The remaining notes are on the crystal's structure and ground state.", "r²SCAN can give a metal moments that are too large, or that the real one lacks, and can choose the wrong order."], "caution": "The crystal's structure or ground state is in some doubt; see the notes after the results.", "structure": {"cell": {"a": 3.994, "c": 3.186}, "sites": [["Mn", "1a", 0, 0, 0], ["Ni", "1c", 0.5, 0.5, 0], ["Al", "2e", 0, 0.5, 0.5]], "relaxed_in": "r²SCAN", "starting_structure": "a calculated one from the Alexandria database"}, "values": {"filled_shells": {"Mn 3d": {"electrons_per_atom": 5.9, "centre_eV": -2.69, "lower_mark_eV": -4.6, "upper_mark_eV": -0.8}, "Ni 3d": {"electrons_per_atom": 8.9, "centre_eV": -2.22, "lower_mark_eV": -3.8, "upper_mark_eV": -1.0}, "Al 3p": {"electrons_per_atom": 2.4, "centre_eV": -4.19, "lower_mark_eV": -8.0, "upper_mark_eV": -1.1}}, "states_at_the_fermi_level_per_eV_per_atom": 0.48, "mean_states_per_eV_per_atom_in_ranges_from_the_fermi_level": {"−1.5 to 0 eV": 0.62, "−0.3 to 0 eV": 0.52, "0 to 0.3 eV": 0.5, "0 to 1.5 eV": 0.48}, "shares_at_the_fermi_level_percent": {"Mn 3d": 43, "Ni 3d": 24, "Al 3p": 23, "the rest": 11}, "states_at_the_fermi_level_per_eV_per_atom_of_its_element": {"Mn 3d": 0.81, "Ni 3d": 0.45, "Al 3p": 0.22}}, "ground_state": {"method": "r²SCAN", "program": "our DFT code", "energy_above_hull_meV_per_atom": 57, "magnetic_order": "ferromagnetic"}, "notes_on_the_results": {"notes": ["Within 1.5 eV of the Fermi level the density of states, per eV and atom and averaged over about 0.1 eV, is highest (0.87) at −1.10 eV. Within 1.5 eV of the Fermi level it is lowest (0.35) at +0.85 eV.", "The remaining notes are on the crystal's structure and ground state.", "Another structure of this formula, one from the Materials Project in space group P4/mmm too but with its atoms arranged differently, lies 48 meV per atom below the crystal."]}, "run_times": {"this_property": ["Our DFT code, r²SCAN single point with density of states (4 atoms, 891 k-points, 6,069-point k-mesh for the density of states, spin-polarised): 53 s on 4 vCPUs (Intel Xeon)."]}}